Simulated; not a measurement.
{"material": "amorphous Sc₀.₉Ca₀.₁O₁.₄₅ on 4H-SiC", "family": "amorphous insulators on GaN and silicon carbide", "design": {"channel": "4H-SiC", "host": "Sc", "guest": "Ca", "share": 0.1, "nitrogen": 0}, "what": "one periodic stack of amorphous Sc₀.₉Ca₀.₁O₁.₄₅ and 4H-SiC(0001), with two interfaces", "formula": "Ca4Sc36C120H24O70Si120", "method": "Quenched from the melt with the learned potential PET-MAD, and partly relaxed in r²SCAN with the channel's inner planes held. The barriers use this stack's line-up, HSE06 edges for the channel, and dielectric-dependent PBE0 edges for the vibrating glass. The channel is two mirrored halves, whose backs are capped with hydrogen and face each other across a gap.", "check_against_measurements": {"summary": "Barriers for holes were compared with 18 photoemission values from three groups, mostly of simple oxides on GaN. A change of insulator within one group's values was 0.63 eV off, against 1.03 eV for predicting no change, but among the metal oxides alone it was hardly better than predicting no change. Barriers for electrons failed the same check (1.6 eV off, no better than no change), and oxynitrides, the interface's own dipole and the other properties are unchecked.", "properties": {"barrier for holes": {"bar": "missed, with an error in a change of 0.63 eV, where 0.5 was allowed and predicting no change gives 1.03", "least_change_taken_as_resolved": "0.65 eV"}}, "failed": {"barrier for electrons": "an error in a change of 1.63 eV, against a bar of 0.50 and 1.60 for predicting no change"}}, "known_limit": "Against 12 measured cases on GaN and SiC, ten of this method's conduction edges were within about 0.8 eV, as often high as low. MgO's was about 3 eV too low, and that of an oxide of Al and Ti 1.5 eV too high. So a change in the barrier for electrons between insulators was no better than predicting none.", "caveats": ["By our own rule, a cell is partly crystallised if its cations' strongest Bragg peak is over half a perfect crystal's. Glassy ones have 0.15 to 0.4 of it, and some lie between.", "The hybrid's gaps of these glasses can miss those of real films by about 2 eV either way. Silica's is 9.9 eV against a measured 8.9 (Afanas'ev and Stesmans, 2000), and MgO's barriers on GaN are 2.3 eV for holes and 0.1 for electrons, against a measured 1.2 and 2.8 (Supardan and colleagues, 2019)."], "quench_ps": 13.8, "partly_crystallised": false, "strongest_bragg_peak_of_the_cations": 0.433, "barriers_ev": {"electrons": 0.847, "holes": 2.087}, "r2scan_gap_at_one_k_point_ev": 0.995, "largest_force_left_ev_angstrom": 0.082, "structure_from_learned_potential": {"lattice_angstrom": [[9.228, 5.328, 0.0], [-9.228, 5.328, 0.0], [0.0, 0.0, 43.757]], "sites_fractional": [["Si", 0.9995, 0.4995, 0.6272], ["Si", 0.1657, 0.8311, 0.6268], ["Si", 0.0002, 0.9976, 0.6263], ["Si", 0.1623, 0.3327, 0.6249], ["Si", 0.3343, 0.6683, 0.6268], ["Si", 0.3302, 0.1693, 0.6256], ["Si", 0.5012, 0.502, 0.6277], ["Si", 0.6682, 0.8345, 0.6266], ["Si", 0.4989, 0.0018, 0.6273], ["Si", 0.6641, 0.3315, 0.6274], ["Si", 0.8342, 0.6671, 0.6277], ["Si", 0.8334, 0.1635, 0.6271], ["C", 0.1665, 0.6656, 0.6123], ["C", 0.3322, 0.0006, 0.6128], ["C", 0.1638, 0.1658, 0.6114], ["C", 0.334, 0.5011, 0.6126], ["C", 0.5007, 0.8356, 0.6126], ["C", 0.4998, 0.3346, 0.6121], ["C", 0.6674, 0.6675, 0.6127], ["C", 0.8343, 0.9992, 0.6119], ["C", 0.6664, 0.1661, 0.6132], ["C", 0.832, 0.4988, 0.6131], ["C", 0.0004, 0.8317, 0.6121], ["C", 0.9957, 0.3326, 0.6116], ["Si", 0.1664, 0.6663, 0.569], ["Si", 0.3331, 0.9999, 0.5691], ["Si", 0.1659, 0.1662, 0.5685], ["Si", 0.3339, 0.5005, 0.5691], ["Si", 0.5001, 0.8339, 0.5691], ["Si", 0.5002, 0.3339, 0.569], ["Si", 0.6668, 0.6667, 0.5693], ["Si", 0.8336, 0.9999, 0.5689], ["Si", 0.6667, 0.1666, 0.5693], ["Si", 0.8329, 0.4997, 0.5694], ["Si", 0.9998, 0.8328, 0.569], ["Si", 0.9987, 0.3332, 0.5687], ["C", 0.1667, 0.5, 0.5545], ["C", 0.3333, 0.8333, 0.5545], ["C", 0.1667, 1.0, 0.5545], ["C", 0.3333, 0.3333, 0.5545], ["C", 0.5, 0.6667, 0.5545], ["C", 0.5, 0.1667, 0.5545], ["C", 0.6667, 0.5, 0.5545], ["C", 0.8333, 0.8333, 0.5545], ["C", 0.6667, 1.0, 0.5545], ["C", 0.8333, 0.3333, 0.5545], ["C", 0.0, 0.6667, 0.5545], ["C", 0.0, 0.1667, 0.5545], ["Si", 0.1667, 0.5, 0.5112], ["Si", 0.3333, 0.8333, 0.5112], ["Si", 0.1667, 1.0, 0.5112], ["Si", 0.3333, 0.3333, 0.5112], ["Si", 0.5, 0.6667, 0.5112], ["Si", 0.5, 0.1667, 0.5112], ["Si", 0.6667, 0.5, 0.5112], ["Si", 0.8333, 0.8333, 0.5112], ["Si", 0.6667, 1.0, 0.5112], ["Si", 0.8333, 0.3333, 0.5112], ["Si", 0.0, 0.6667, 0.5112], ["Si", 0.0, 0.1667, 0.5112], ["C", 0.1667, 0.6667, 0.4968], ["C", 0.3333, 0.0, 0.4968], ["C", 0.1667, 0.1667, 0.4968], ["C", 0.3333, 0.5, 0.4968], ["C", 0.5, 0.8333, 0.4968], ["C", 0.5, 0.3333, 0.4968], ["C", 0.6667, 0.6667, 0.4968], ["C", 0.8333, 0.0, 0.4968], ["C", 0.6667, 0.1667, 0.4968], ["C", 0.8333, 0.5, 0.4968], ["C", 0.0, 0.8333, 0.4968], ["C", 0.0, 0.3333, 0.4968], ["Si", 0.1667, 0.6667, 0.4536], ["Si", 0.3333, 0.0, 0.4536], ["Si", 0.1667, 0.1667, 0.4536], ["Si", 0.3333, 0.5, 0.4536], ["Si", 0.5, 0.8333, 0.4536], ["Si", 0.5, 0.3333, 0.4536], ["Si", 0.6667, 0.6667, 0.4536], ["Si", 0.8333, 0.0, 0.4536], ["Si", 0.6667, 0.1667, 0.4536], ["Si", 0.8333, 0.5, 0.4536], ["Si", 0.0, 0.8333, 0.4536], ["Si", 0.0, 0.3333, 0.4536], ["C", 1.0, 0.5, 0.4394], ["C", 0.1667, 0.8333, 0.4394], ["C", 0.0, 0.0, 0.4394], ["C", 0.1667, 0.3333, 0.4394], ["C", 0.3333, 0.6667, 0.4394], ["C", 0.3333, 0.1667, 0.4394], ["C", 0.5, 0.5, 0.4394], ["C", 0.6667, 0.8333, 0.4394], ["C", 0.5, 1.0, 0.4394], ["C", 0.6667, 0.3333, 0.4394], ["C", 0.8333, 0.6667, 0.4394], ["C", 0.8333, 0.1667, 0.4394], ["Si", 1.0, 0.5, 0.3961], ["Si", 0.1667, 0.8333, 0.3961], ["Si", 0.0, 0.0, 0.3961], ["Si", 0.1667, 0.3333, 0.3961], ["Si", 0.3333, 0.6667, 0.3961], ["Si", 0.3333, 0.1667, 0.3961], ["Si", 0.5, 0.5, 0.3961], ["Si", 0.6667, 0.8333, 0.3961], ["Si", 0.5, 1.0, 0.3961], ["Si", 0.6667, 0.3333, 0.3961], ["Si", 0.8333, 0.6667, 0.3961], ["Si", 0.8333, 0.1667, 0.3961], ["C", 0.1667, 0.6667, 0.3817], ["C", 0.3333, 0.0, 0.3817], ["C", 0.1667, 0.1667, 0.3817], ["C", 0.3333, 0.5, 0.3817], ["C", 0.5, 0.8333, 0.3817], ["C", 0.5, 0.3333, 0.3817], ["C", 0.6667, 0.6667, 0.3817], ["C", 0.8333, 0.0, 0.3817], ["C", 0.6667, 0.1667, 0.3817], ["C", 0.8333, 0.5, 0.3817], ["C", 0.0, 0.8333, 0.3817], ["C", 0.0, 0.3333, 0.3817], ["H", 0.1667, 0.6667, 0.3572], ["H", 0.3333, 0.0, 0.3572], ["H", 0.1667, 0.1667, 0.3572], ["H", 0.3333, 0.5, 0.3572], ["H", 0.5, 0.8333, 0.3572], ["H", 0.5, 0.3333, 0.3572], ["H", 0.6667, 0.6667, 0.3572], ["H", 0.8333, 0.0, 0.3572], ["H", 0.6667, 0.1667, 0.3572], ["H", 0.8333, 0.5, 0.3572], ["H", 0.0, 0.8333, 0.3572], ["H", 0.0, 0.3333, 0.3572], ["Si", 0.0009, 0.5033, 0.9994], ["Si", 0.1685, 0.836, 0.9985], ["Si", 0.0011, 0.0057, 0.9995], ["Si", 0.1673, 0.3379, 0.9996], ["Si", 0.3359, 0.6667, 0.0002], ["Si", 0.3311, 0.1685, 0.9994], ["Si", 0.5048, 0.502, 0.0004], ["Si", 0.6623, 0.8295, 0.9987], ["Si", 0.4968, 0.001, 0.9983], ["Si", 0.6668, 0.335, 0.0089], ["Si", 0.8374, 0.6778, 0.9994], ["Si", 0.8386, 0.1757, 0.9993], ["C", 0.1676, 0.669, 0.0137], ["C", 0.3329, 0.0027, 0.0138], ["C", 0.1673, 0.1711, 0.0142], ["C", 0.3364, 0.5006, 0.0144], ["C", 0.5002, 0.8367, 0.0139], ["C", 0.4989, 0.3329, 0.0151], ["C", 0.6687, 0.669, 0.0149], ["C", 0.8311, 0.0024, 0.0129], ["C", 0.667, 0.1672, 0.0139], ["C", 0.8338, 0.5051, 0.0139], ["C", 0.0041, 0.8392, 0.0142], ["C", 0.0021, 0.3386, 0.0149], ["Si", 0.1672, 0.6672, 0.057], ["Si", 0.3325, 0.9997, 0.057], ["Si", 0.1664, 0.167, 0.0573], ["Si", 0.3337, 0.5002, 0.0574], ["Si", 0.4999, 0.8339, 0.0571], ["Si", 0.4988, 0.333, 0.0586], ["Si", 0.6672, 0.6678, 0.0575], ["Si", 0.833, 0.0002, 0.0567], ["Si", 0.6665, 0.1654, 0.0581], ["Si", 0.8342, 0.5018, 0.0582], ["Si", 0.001, 0.8349, 0.0572], ["Si", 0.001, 0.3343, 0.0575], ["C", 0.1667, 0.5, 0.0718], ["C", 0.3333, 0.8333, 0.0718], ["C", 0.1667, 1.0, 0.0718], ["C", 0.3333, 0.3333, 0.0718], ["C", 0.5, 0.6667, 0.0718], ["C", 0.5, 0.1667, 0.0718], ["C", 0.6667, 0.5, 0.0718], ["C", 0.8333, 0.8333, 0.0718], ["C", 0.6667, 1.0, 0.0718], ["C", 0.8333, 0.3333, 0.0718], ["C", 0.0, 0.6667, 0.0718], ["C", 0.0, 0.1667, 0.0718], ["Si", 0.1667, 0.5, 0.1151], ["Si", 0.3333, 0.8333, 0.1151], ["Si", 0.1667, 1.0, 0.1151], ["Si", 0.3333, 0.3333, 0.1151], ["Si", 0.5, 0.6667, 0.1151], ["Si", 0.5, 0.1667, 0.1151], ["Si", 0.6667, 0.5, 0.1151], ["Si", 0.8333, 0.8333, 0.1151], ["Si", 0.6667, 1.0, 0.1151], ["Si", 0.8333, 0.3333, 0.1151], ["Si", 0.0, 0.6667, 0.1151], ["Si", 0.0, 0.1667, 0.1151], ["C", 0.1667, 0.6667, 0.1295], ["C", 0.3333, 0.0, 0.1295], ["C", 0.1667, 0.1667, 0.1295], ["C", 0.3333, 0.5, 0.1295], ["C", 0.5, 0.8333, 0.1295], ["C", 0.5, 0.3333, 0.1295], ["C", 0.6667, 0.6667, 0.1295], ["C", 0.8333, 0.0, 0.1295], ["C", 0.6667, 0.1667, 0.1295], ["C", 0.8333, 0.5, 0.1295], ["C", 0.0, 0.8333, 0.1295], ["C", 0.0, 0.3333, 0.1295], ["Si", 0.1667, 0.6667, 0.1726], ["Si", 0.3333, 0.0, 0.1726], ["Si", 0.1667, 0.1667, 0.1726], ["Si", 0.3333, 0.5, 0.1726], ["Si", 0.5, 0.8333, 0.1726], ["Si", 0.5, 0.3333, 0.1726], ["Si", 0.6667, 0.6667, 0.1726], ["Si", 0.8333, 0.0, 0.1726], ["Si", 0.6667, 0.1667, 0.1726], ["Si", 0.8333, 0.5, 0.1726], ["Si", 0.0, 0.8333, 0.1726], ["Si", 0.0, 0.3333, 0.1726], ["C", 1.0, 0.5, 0.1869], ["C", 0.1667, 0.8333, 0.1869], ["C", 0.0, 0.0, 0.1869], ["C", 0.1667, 0.3333, 0.1869], ["C", 0.3333, 0.6667, 0.1869], ["C", 0.3333, 0.1667, 0.1869], ["C", 0.5, 0.5, 0.1869], ["C", 0.6667, 0.8333, 0.1869], ["C", 0.5, 1.0, 0.1869], ["C", 0.6667, 0.3333, 0.1869], ["C", 0.8333, 0.6667, 0.1869], ["C", 0.8333, 0.1667, 0.1869], ["Si", 1.0, 0.5, 0.2302], ["Si", 0.1667, 0.8333, 0.2302], ["Si", 0.0, 0.0, 0.2302], ["Si", 0.1667, 0.3333, 0.2302], ["Si", 0.3333, 0.6667, 0.2302], ["Si", 0.3333, 0.1667, 0.2302], ["Si", 0.5, 0.5, 0.2302], ["Si", 0.6667, 0.8333, 0.2302], ["Si", 0.5, 1.0, 0.2302], ["Si", 0.6667, 0.3333, 0.2302], ["Si", 0.8333, 0.6667, 0.2302], ["Si", 0.8333, 0.1667, 0.2302], ["C", 0.1667, 0.6667, 0.2446], ["C", 0.3333, 0.0, 0.2446], ["C", 0.1667, 0.1667, 0.2446], ["C", 0.3333, 0.5, 0.2446], ["C", 0.5, 0.8333, 0.2446], ["C", 0.5, 0.3333, 0.2446], ["C", 0.6667, 0.6667, 0.2446], ["C", 0.8333, 0.0, 0.2446], ["C", 0.6667, 0.1667, 0.2446], ["C", 0.8333, 0.5, 0.2446], ["C", 0.0, 0.8333, 0.2446], ["C", 0.0, 0.3333, 0.2446], ["H", 0.1667, 0.6667, 0.269], ["H", 0.3333, 0.0, 0.269], ["H", 0.1667, 0.1667, 0.269], ["H", 0.3333, 0.5, 0.269], ["H", 0.5, 0.8333, 0.269], ["H", 0.5, 0.3333, 0.269], ["H", 0.6667, 0.6667, 0.269], ["H", 0.8333, 0.0, 0.269], ["H", 0.6667, 0.1667, 0.269], ["H", 0.8333, 0.5, 0.269], ["H", 0.0, 0.8333, 0.269], ["H", 0.0, 0.3333, 0.269], ["Sc", 0.0944, 0.7173, 0.8126], ["O", 0.833, 0.6616, 0.6651], ["O", 0.3413, 0.177, 0.8436], ["O", 0.162, 0.8215, 0.6645], ["O", 0.1721, 0.4852, 0.7143], ["Sc", 0.9936, 0.326, 0.6908], ["Sc", 0.2678, 0.2934, 0.816], ["O", 0.8535, 0.6922, 0.9627], ["O", 0.0277, 0.2104, 0.9071], ["O", 0.8605, 0.3837, 0.902], ["O", 0.1554, 0.5525, 0.908], ["O", 0.4377, 0.7239, 0.9049], ["Sc", 0.6987, 0.2265, 0.8751], ["O", 0.6557, 0.5853, 0.904], ["O", 0.6717, 0.9317, 0.7212], ["Sc", 0.0135, 0.8656, 0.9339], ["Sc", 0.8479, 0.9902, 0.6936], ["O", 0.3835, 0.281, 0.7839], ["O", 0.848, 0.2554, 0.7903], ["O", 0.6435, 0.346, 0.8455], ["O", 0.5477, 0.2639, 0.9047], ["O", 0.7548, 0.5234, 0.7341], ["Sc", 0.5198, 0.4141, 0.8738], ["Sc", 0.9752, 0.2139, 0.7557], ["O", 0.022, 0.92, 0.8523], ["Sc", 0.4482, 0.1512, 0.6914], ["O", 0.774, 0.9092, 0.8392], ["O", 0.5219, 0.6061, 0.754], ["O", 0.3437, 0.6605, 0.9633], ["O", 0.3424, 0.6842, 0.6644], ["O", 0.3536, 0.7934, 0.7224], ["Sc", 0.41, 0.0932, 0.9299], ["Sc", 0.2264, 0.9904, 0.8668], ["Sc", 0.5103, 0.8513, 0.6903], ["O", 0.586, 0.8575, 0.7917], ["Sc", 0.741, 0.0578, 0.813], ["O", 0.8745, 0.2971, 0.7293], ["Sc", 0.5975, 0.7146, 0.8233], ["O", 0.563, 0.0513, 0.8373], ["O", 0.8397, 0.1543, 0.6647], ["Ca", 0.7581, 0.4876, 0.9336], ["O", 0.6692, 0.6042, 0.8465], ["Ca", 0.2969, 0.5824, 0.7566], ["O", 0.1465, 0.3593, 0.7842], ["O", 0.4462, 0.7403, 0.8449], ["Ca", 0.7849, 0.003, 0.9342], ["O", 0.2557, 0.849, 0.8416], ["O", 0.0759, 0.7393, 0.7247], ["Sc", 0.6762, 0.4999, 0.689], ["Ca", 0.3004, 0.3532, 0.6956], ["Sc", 0.8414, 0.7365, 0.8752], ["O", 0.4931, 0.011, 0.9615], ["Sc", 0.3082, 0.5549, 0.8727], ["O", 0.87, 0.0196, 0.7787], ["Sc", 0.6951, 0.8245, 0.7556], ["O", 0.8774, 0.9008, 0.9032], ["O", 0.022, 0.166, 0.7149], ["O", 0.9871, 0.501, 0.9626], ["O", 0.3237, 0.1758, 0.6631], ["Sc", 0.9537, 0.933, 0.8084], ["O", 0.9737, 0.7002, 0.9044], ["Sc", 0.0781, 0.8982, 0.6962], ["Sc", 0.9153, 0.7154, 0.7532], ["Sc", 0.5216, 0.622, 0.9314], ["O", 0.8457, 0.1985, 0.9625], ["Sc", 0.0014, 0.3601, 0.933], ["O", 0.6707, 0.8448, 0.6641], ["Sc", 0.0085, 0.5581, 0.8795], ["O", 0.1741, 0.8374, 0.9606], ["O", 0.5188, 0.4915, 0.964], ["O", 0.6495, 0.3249, 0.6654], ["Sc", 0.4905, 0.1934, 0.8104], ["O", 0.2479, 0.7286, 0.7842], ["O", 0.9298, 0.5645, 0.7852], ["O", 0.1587, 0.3393, 0.9622], ["O", 0.6475, 0.3626, 0.7851], ["O", 0.1488, 0.3291, 0.6614], ["O", 0.078, 0.8662, 0.7847], ["O", 0.359, 0.4252, 0.9039], ["Sc", 0.5379, 0.4266, 0.7558], ["O", 0.7772, 0.7261, 0.7906], ["Sc", 0.2143, 0.2417, 0.928], ["O", 0.008, 0.5, 0.665], ["Sc", 0.2697, 0.8903, 0.751], ["O", 0.4965, 0.0078, 0.6658], ["O", 0.9292, 0.6271, 0.8452], ["Sc", 0.2725, 0.7382, 0.9313], ["O", 0.5081, 0.5029, 0.6654], ["O", 0.9977, 0.9838, 0.6639], ["O", 0.4235, 0.0235, 0.7817], ["O", 0.059, 0.1662, 0.8302], ["Sc", 0.7585, 0.5229, 0.8175], ["Sc", 0.1752, 0.6579, 0.6939], ["O", 0.123, 0.516, 0.8464], ["Sc", 0.491, 0.8982, 0.8772], ["O", 0.8541, 0.2014, 0.8504], ["Sc", 0.4133, 0.8687, 0.8104], ["O", 0.491, 0.332, 0.7152], ["O", 0.3873, 0.4653, 0.842], ["O", 0.3397, 0.9167, 0.9015], ["O", 0.8832, 0.8496, 0.7246], ["O", 0.2018, 0.0574, 0.9104], ["O", 0.0032, 0.0122, 0.9623], ["Sc", 0.8144, 0.3892, 0.7593], ["O", 0.3358, 0.183, 0.9623], ["Sc", 0.9391, 0.0712, 0.8698], ["Sc", 0.0146, 0.3378, 0.8211], ["O", 0.6631, 0.0469, 0.8974], ["O", 0.6476, 0.8058, 0.9619], ["O", 0.272, 0.024, 0.7174]]}, "structure_after_r2scan": {"lattice_angstrom": [[9.228, 5.328, 0.0], [-9.228, 5.328, 0.0], [0.0, 0.0, 43.757]], "sites_fractional": [["Si", 0.9983, 0.4977, 0.6267], ["Si", 0.1641, 0.8292, 0.6264], ["Si", 0.9986, 0.9955, 0.6259], ["Si", 0.1616, 0.3312, 0.6248], ["Si", 0.3325, 0.6662, 0.6264], ["Si", 0.3287, 0.1667, 0.6253], ["Si", 0.4987, 0.4993, 0.6274], ["Si", 0.6661, 0.8322, 0.6262], ["Si", 0.4977, 1.0, 0.6268], ["Si", 0.6626, 0.3299, 0.627], ["Si", 0.8318, 0.6645, 0.6273], ["Si", 0.8322, 0.1619, 0.6266], ["C", 0.1653, 0.6642, 0.6121], ["C", 0.331, 0.9987, 0.6126], ["C", 0.1628, 0.1643, 0.6113], ["C", 0.3326, 0.4994, 0.6124], ["C", 0.499, 0.8337, 0.6124], ["C", 0.4981, 0.3324, 0.612], ["C", 0.6654, 0.6654, 0.6125], ["C", 0.8328, 0.9973, 0.6118], ["C", 0.6654, 0.1647, 0.613], ["C", 0.8308, 0.4971, 0.6129], ["C", 0.9987, 0.8298, 0.612], ["C", 0.9952, 0.3311, 0.6114], ["Si", 0.1662, 0.666, 0.5689], ["Si", 0.3329, 0.9996, 0.569], ["Si", 0.1658, 0.1659, 0.5685], ["Si", 0.3336, 0.5002, 0.5691], ["Si", 0.4998, 0.8335, 0.569], ["Si", 0.4999, 0.3335, 0.569], ["Si", 0.6664, 0.6663, 0.5692], ["Si", 0.8334, 0.9995, 0.5688], ["Si", 0.6665, 0.1664, 0.5692], ["Si", 0.8327, 0.4992, 0.5693], ["Si", 0.9995, 0.8324, 0.5689], ["Si", 0.9986, 0.3329, 0.5687], ["C", 0.1667, 0.5, 0.5545], ["C", 0.3333, 0.8333, 0.5545], ["C", 0.1667, 1.0, 0.5545], ["C", 0.3333, 0.3333, 0.5545], ["C", 0.5, 0.6667, 0.5545], ["C", 0.5, 0.1667, 0.5545], ["C", 0.6667, 0.5, 0.5545], ["C", 0.8333, 0.8333, 0.5545], ["C", 0.6667, 1.0, 0.5545], ["C", 0.8333, 0.3333, 0.5545], ["C", 0.0, 0.6667, 0.5545], ["C", 0.0, 0.1667, 0.5545], ["Si", 0.1667, 0.5, 0.5112], ["Si", 0.3333, 0.8333, 0.5112], ["Si", 0.1667, 1.0, 0.5112], ["Si", 0.3333, 0.3333, 0.5112], ["Si", 0.5, 0.6667, 0.5112], ["Si", 0.5, 0.1667, 0.5112], ["Si", 0.6667, 0.5, 0.5112], ["Si", 0.8333, 0.8333, 0.5112], ["Si", 0.6667, 1.0, 0.5112], ["Si", 0.8333, 0.3333, 0.5112], ["Si", 0.0, 0.6667, 0.5112], ["Si", 0.0, 0.1667, 0.5112], ["C", 0.1667, 0.6667, 0.4968], ["C", 0.3333, 0.0, 0.4968], ["C", 0.1667, 0.1667, 0.4968], ["C", 0.3333, 0.5, 0.4968], ["C", 0.5, 0.8333, 0.4968], ["C", 0.5, 0.3333, 0.4968], ["C", 0.6667, 0.6667, 0.4968], ["C", 0.8333, 0.0, 0.4968], ["C", 0.6667, 0.1667, 0.4968], ["C", 0.8333, 0.5, 0.4968], ["C", 0.0, 0.8333, 0.4968], ["C", 0.0, 0.3333, 0.4968], ["Si", 0.1667, 0.6667, 0.4536], ["Si", 0.3333, 0.0, 0.4536], ["Si", 0.1667, 0.1667, 0.4536], ["Si", 0.3333, 0.5, 0.4536], ["Si", 0.5, 0.8333, 0.4536], ["Si", 0.5, 0.3333, 0.4536], ["Si", 0.6667, 0.6667, 0.4536], ["Si", 0.8333, 0.0, 0.4536], ["Si", 0.6667, 0.1667, 0.4536], ["Si", 0.8333, 0.5, 0.4536], ["Si", 0.0, 0.8333, 0.4536], ["Si", 0.0, 0.3333, 0.4536], ["C", 1.0, 0.5, 0.4394], ["C", 0.1667, 0.8333, 0.4394], ["C", 0.0, 0.0, 0.4394], ["C", 0.1667, 0.3333, 0.4394], ["C", 0.3333, 0.6667, 0.4394], ["C", 0.3333, 0.1667, 0.4394], ["C", 0.5, 0.5, 0.4394], ["C", 0.6667, 0.8333, 0.4394], ["C", 0.5, 1.0, 0.4394], ["C", 0.6667, 0.3333, 0.4394], ["C", 0.8333, 0.6667, 0.4394], ["C", 0.8333, 0.1667, 0.4394], ["Si", 1.0, 0.5, 0.3961], ["Si", 0.1667, 0.8333, 0.3961], ["Si", 0.0, 0.0, 0.3961], ["Si", 0.1667, 0.3333, 0.3961], ["Si", 0.3333, 0.6667, 0.3961], ["Si", 0.3333, 0.1667, 0.3961], ["Si", 0.5, 0.5, 0.3961], ["Si", 0.6667, 0.8333, 0.3961], ["Si", 0.5, 1.0, 0.3961], ["Si", 0.6667, 0.3333, 0.3961], ["Si", 0.8333, 0.6667, 0.3961], ["Si", 0.8333, 0.1667, 0.3961], ["C", 0.1667, 0.6667, 0.3817], ["C", 0.3333, 0.0, 0.3817], ["C", 0.1667, 0.1667, 0.3817], ["C", 0.3333, 0.5, 0.3817], ["C", 0.5, 0.8333, 0.3817], ["C", 0.5, 0.3333, 0.3817], ["C", 0.6667, 0.6667, 0.3817], ["C", 0.8333, 0.0, 0.3817], ["C", 0.6667, 0.1667, 0.3817], ["C", 0.8333, 0.5, 0.3817], ["C", 0.0, 0.8333, 0.3817], ["C", 0.0, 0.3333, 0.3817], ["H", 0.1667, 0.6667, 0.3572], ["H", 0.3333, 0.0, 0.3572], ["H", 0.1667, 0.1667, 0.3572], ["H", 0.3333, 0.5, 0.3572], ["H", 0.5, 0.8333, 0.3572], ["H", 0.5, 0.3333, 0.3572], ["H", 0.6667, 0.6667, 0.3572], ["H", 0.8333, 0.0, 0.3572], ["H", 0.6667, 0.1667, 0.3572], ["H", 0.8333, 0.5, 0.3572], ["H", 0.0, 0.8333, 0.3572], ["H", 0.0, 0.3333, 0.3572], ["Si", 0.0008, 0.5013, 0.9992], ["Si", 0.1708, 0.8347, 0.9982], ["Si", 0.0029, 0.0044, 0.999], ["Si", 0.1685, 0.3364, 0.9996], ["Si", 0.3373, 0.6649, 0.0001], ["Si", 0.3323, 0.1674, 0.9996], ["Si", 0.5065, 0.5002, 0.0006], ["Si", 0.663, 0.8277, 0.9987], ["Si", 0.4982, 0.9996, 0.9983], ["Si", 0.6668, 0.3335, 0.0091], ["Si", 0.8384, 0.6764, 0.9988], ["Si", 0.8387, 0.174, 0.9989], ["C", 0.1685, 0.6673, 0.0133], ["C", 0.3342, 0.0015, 0.0136], ["C", 0.1679, 0.1696, 0.0141], ["C", 0.3374, 0.4992, 0.0144], ["C", 0.5011, 0.8353, 0.0138], ["C", 0.4991, 0.3312, 0.0155], ["C", 0.6701, 0.6681, 0.0148], ["C", 0.8324, 0.001, 0.0124], ["C", 0.6677, 0.166, 0.0138], ["C", 0.8341, 0.5039, 0.0137], ["C", 0.0054, 0.8379, 0.0137], ["C", 0.0026, 0.337, 0.0146], ["Si", 0.1673, 0.6668, 0.0568], ["Si", 0.3326, 0.9993, 0.0569], ["Si", 0.1664, 0.1666, 0.0572], ["Si", 0.3339, 0.5, 0.0573], ["Si", 0.4999, 0.8336, 0.057], ["Si", 0.4988, 0.3326, 0.0588], ["Si", 0.6675, 0.6677, 0.0574], ["Si", 0.8332, 1.0, 0.0565], ["Si", 0.6665, 0.1653, 0.0581], ["Si", 0.8339, 0.5015, 0.0582], ["Si", 0.0012, 0.8347, 0.0569], ["Si", 0.0011, 0.3339, 0.0573], ["C", 0.1667, 0.5, 0.0718], ["C", 0.3333, 0.8333, 0.0718], ["C", 0.1667, 1.0, 0.0718], ["C", 0.3333, 0.3333, 0.0718], ["C", 0.5, 0.6667, 0.0718], ["C", 0.5, 0.1667, 0.0718], ["C", 0.6667, 0.5, 0.0718], ["C", 0.8333, 0.8333, 0.0718], ["C", 0.6667, 1.0, 0.0718], ["C", 0.8333, 0.3333, 0.0718], ["C", 0.0, 0.6667, 0.0718], ["C", 0.0, 0.1667, 0.0718], ["Si", 0.1667, 0.5, 0.1151], ["Si", 0.3333, 0.8333, 0.1151], ["Si", 0.1667, 1.0, 0.1151], ["Si", 0.3333, 0.3333, 0.1151], ["Si", 0.5, 0.6667, 0.1151], ["Si", 0.5, 0.1667, 0.1151], ["Si", 0.6667, 0.5, 0.1151], ["Si", 0.8333, 0.8333, 0.1151], ["Si", 0.6667, 1.0, 0.1151], ["Si", 0.8333, 0.3333, 0.1151], ["Si", 0.0, 0.6667, 0.1151], ["Si", 0.0, 0.1667, 0.1151], ["C", 0.1667, 0.6667, 0.1295], ["C", 0.3333, 0.0, 0.1295], ["C", 0.1667, 0.1667, 0.1295], ["C", 0.3333, 0.5, 0.1295], ["C", 0.5, 0.8333, 0.1295], ["C", 0.5, 0.3333, 0.1295], ["C", 0.6667, 0.6667, 0.1295], ["C", 0.8333, 0.0, 0.1295], ["C", 0.6667, 0.1667, 0.1295], ["C", 0.8333, 0.5, 0.1295], ["C", 0.0, 0.8333, 0.1295], ["C", 0.0, 0.3333, 0.1295], ["Si", 0.1667, 0.6667, 0.1726], ["Si", 0.3333, 0.0, 0.1726], ["Si", 0.1667, 0.1667, 0.1726], ["Si", 0.3333, 0.5, 0.1726], ["Si", 0.5, 0.8333, 0.1726], ["Si", 0.5, 0.3333, 0.1726], ["Si", 0.6667, 0.6667, 0.1726], ["Si", 0.8333, 0.0, 0.1726], ["Si", 0.6667, 0.1667, 0.1726], ["Si", 0.8333, 0.5, 0.1726], ["Si", 0.0, 0.8333, 0.1726], ["Si", 0.0, 0.3333, 0.1726], ["C", 1.0, 0.5, 0.1869], ["C", 0.1667, 0.8333, 0.1869], ["C", 0.0, 0.0, 0.1869], ["C", 0.1667, 0.3333, 0.1869], ["C", 0.3333, 0.6667, 0.1869], ["C", 0.3333, 0.1667, 0.1869], ["C", 0.5, 0.5, 0.1869], ["C", 0.6667, 0.8333, 0.1869], ["C", 0.5, 1.0, 0.1869], ["C", 0.6667, 0.3333, 0.1869], ["C", 0.8333, 0.6667, 0.1869], ["C", 0.8333, 0.1667, 0.1869], ["Si", 1.0, 0.5, 0.2302], ["Si", 0.1667, 0.8333, 0.2302], ["Si", 0.0, 0.0, 0.2302], ["Si", 0.1667, 0.3333, 0.2302], ["Si", 0.3333, 0.6667, 0.2302], ["Si", 0.3333, 0.1667, 0.2302], ["Si", 0.5, 0.5, 0.2302], ["Si", 0.6667, 0.8333, 0.2302], ["Si", 0.5, 1.0, 0.2302], ["Si", 0.6667, 0.3333, 0.2302], ["Si", 0.8333, 0.6667, 0.2302], ["Si", 0.8333, 0.1667, 0.2302], ["C", 0.1667, 0.6667, 0.2446], ["C", 0.3333, 0.0, 0.2446], ["C", 0.1667, 0.1667, 0.2446], ["C", 0.3333, 0.5, 0.2446], ["C", 0.5, 0.8333, 0.2446], ["C", 0.5, 0.3333, 0.2446], ["C", 0.6667, 0.6667, 0.2446], ["C", 0.8333, 0.0, 0.2446], ["C", 0.6667, 0.1667, 0.2446], ["C", 0.8333, 0.5, 0.2446], ["C", 0.0, 0.8333, 0.2446], ["C", 0.0, 0.3333, 0.2446], ["H", 0.1667, 0.6667, 0.269], ["H", 0.3333, 0.0, 0.269], ["H", 0.1667, 0.1667, 0.269], ["H", 0.3333, 0.5, 0.269], ["H", 0.5, 0.8333, 0.269], ["H", 0.5, 0.3333, 0.269], ["H", 0.6667, 0.6667, 0.269], ["H", 0.8333, 0.0, 0.269], ["H", 0.6667, 0.1667, 0.269], ["H", 0.8333, 0.5, 0.269], ["H", 0.0, 0.8333, 0.269], ["H", 0.0, 0.3333, 0.269], ["Sc", 0.0823, 0.731, 0.8132], ["O", 0.8276, 0.6568, 0.6646], ["O", 0.3231, 0.1436, 0.8415], ["O", 0.1598, 0.819, 0.6641], ["O", 0.1675, 0.4809, 0.7148], ["Sc", 0.9911, 0.3234, 0.6899], ["Sc", 0.2629, 0.2775, 0.8181], ["O", 0.8566, 0.6898, 0.9619], ["O", 0.0292, 0.2083, 0.9074], ["O", 0.8667, 0.3816, 0.9015], ["O", 0.1658, 0.5507, 0.9094], ["O", 0.4487, 0.7211, 0.9052], ["Sc", 0.6994, 0.225, 0.8751], ["O", 0.6657, 0.5816, 0.9043], ["O", 0.6677, 0.9295, 0.7203], ["Sc", 0.0205, 0.8619, 0.9336], ["Sc", 0.8433, 0.9864, 0.6926], ["O", 0.3839, 0.279, 0.7852], ["O", 0.8514, 0.2573, 0.7888], ["O", 0.6311, 0.3328, 0.8457], ["O", 0.5564, 0.2581, 0.9057], ["O", 0.7503, 0.5194, 0.7338], ["Sc", 0.5267, 0.4128, 0.8755], ["Sc", 0.9761, 0.2142, 0.7546], ["O", 0.0222, 0.8723, 0.8444], ["Sc", 0.4486, 0.1485, 0.6908], ["O", 0.777, 0.914, 0.8376], ["O", 0.5202, 0.602, 0.7525], ["O", 0.3469, 0.6567, 0.9633], ["O", 0.3383, 0.6809, 0.6641], ["O", 0.3484, 0.7873, 0.7224], ["Sc", 0.4097, 0.0882, 0.9302], ["Sc", 0.2186, 0.9664, 0.8671], ["Sc", 0.5046, 0.8458, 0.6897], ["O", 0.5814, 0.8523, 0.7908], ["Sc", 0.7358, 0.0586, 0.8104], ["O", 0.8721, 0.2947, 0.7284], ["Sc", 0.613, 0.7217, 0.822], ["O", 0.5589, 0.0401, 0.8375], ["O", 0.8378, 0.1524, 0.6641], ["Ca", 0.7652, 0.4813, 0.9344], ["O", 0.6739, 0.6019, 0.8459], ["Ca", 0.2942, 0.5803, 0.7569], ["O", 0.1483, 0.3506, 0.7843], ["O", 0.4521, 0.7291, 0.8448], ["Ca", 0.7994, 0.9982, 0.9353], ["O", 0.2501, 0.8232, 0.8435], ["O", 0.0712, 0.7368, 0.7238], ["Sc", 0.6708, 0.4979, 0.6886], ["Ca", 0.2938, 0.3435, 0.6958], ["Sc", 0.8511, 0.7293, 0.8742], ["O", 0.4955, 0.0073, 0.9612], ["Sc", 0.3155, 0.5452, 0.8737], ["O", 0.8647, 0.0193, 0.777], ["Sc", 0.6913, 0.8215, 0.7542], ["O", 0.89, 0.9, 0.9004], ["O", 0.0205, 0.1627, 0.714], ["O", 0.9833, 0.4966, 0.9624], ["O", 0.3204, 0.169, 0.6628], ["Sc", 0.9545, 0.9383, 0.807], ["O", 0.9988, 0.7107, 0.9021], ["Sc", 0.0791, 0.8987, 0.6954], ["Sc", 0.9109, 0.7145, 0.7522], ["Sc", 0.5285, 0.6175, 0.9322], ["O", 0.8442, 0.1936, 0.962], ["Sc", 0.006, 0.3586, 0.9336], ["O", 0.6666, 0.8422, 0.6637], ["Sc", 0.023, 0.5534, 0.8791], ["O", 0.1797, 0.8363, 0.9601], ["O", 0.5248, 0.4871, 0.9644], ["O", 0.6467, 0.3236, 0.665], ["Sc", 0.4835, 0.1819, 0.8101], ["O", 0.2343, 0.722, 0.7849], ["O", 0.9257, 0.5682, 0.7848], ["O", 0.1604, 0.3364, 0.9622], ["O", 0.6454, 0.3518, 0.7845], ["O", 0.149, 0.3283, 0.6612], ["O", 0.0771, 0.8726, 0.7813], ["O", 0.3667, 0.4196, 0.9062], ["Sc", 0.5359, 0.4217, 0.7557], ["O", 0.776, 0.7289, 0.7897], ["Sc", 0.2133, 0.2337, 0.9286], ["O", 0.0068, 0.4973, 0.6646], ["Sc", 0.2637, 0.885, 0.7511], ["O", 0.4943, 0.0044, 0.6654], ["O", 0.9226, 0.5915, 0.8451], ["Sc", 0.2857, 0.7401, 0.931], ["O", 0.5031, 0.4976, 0.665], ["O", 0.995, 0.981, 0.6635], ["O", 0.4199, 0.0119, 0.7824], ["O", 0.0485, 0.1533, 0.8315], ["Sc", 0.7535, 0.5081, 0.8177], ["Sc", 0.1711, 0.6543, 0.6937], ["O", 0.1339, 0.495, 0.8491], ["Sc", 0.5081, 0.8922, 0.8766], ["O", 0.8486, 0.2087, 0.8476], ["Sc", 0.4037, 0.8522, 0.8112], ["O", 0.487, 0.3274, 0.7153], ["O", 0.3858, 0.4408, 0.8454], ["O", 0.3598, 0.9199, 0.9007], ["O", 0.8759, 0.8455, 0.7235], ["O", 0.206, 0.0495, 0.9105], ["O", 0.0079, 0.0108, 0.9616], ["Sc", 0.8161, 0.3911, 0.7585], ["O", 0.3364, 0.1801, 0.9624], ["Sc", 0.9097, 0.0765, 0.8708], ["Sc", 0.0184, 0.3364, 0.8201], ["O", 0.7007, 0.0407, 0.8928], ["O", 0.651, 0.8037, 0.9617], ["O", 0.2727, 0.0203, 0.717]]}, "definitions": "The barrier for holes is the channel's valence edge less the insulator's, and that for electrons is the insulator's conduction edge less the channel's. By our own rule, the glass's valence edge passes over one filled level for every 20 anions, which in oxides usually puts it 0.2 to 0.7 eV under the highest, and with nitrogen can put it further. Its conduction edge passes over up to as many empty levels that are spread over fewer than ten atoms.", "run_times": ["r²SCAN and HSE06 on the channel's crystal (8 atoms): 8 s on 16 vCPUs (Intel Xeon).", "melt, quench and vibrations of the glass with PET-MAD, 6 runs (108 atoms): 1,963 to 2,852 s each on 4 vCPUs (AMD EPYC).", "r²SCAN relaxation of the glass in the DFT code, 6 runs (108 atoms): 158 to 622 s each on 16 vCPUs (AMD EPYC, Intel Xeon).", "levels of the glass in the DFT code, once with HSE06 and twice with dielectric-dependent PBE0, 6 runs (108 atoms): 505 to 975 s each on 16 vCPUs (AMD EPYC, Intel Xeon).", "melt and quench of the insulator on the channel with PET-MAD, 10 runs (278 atoms): 861 to 1,828 s each on 16 vCPUs (AMD EPYC, Intel Xeon).", "r²SCAN relaxation of the stack in the DFT code, 10 runs (374 atoms): 223 to 582 s each on 16 vCPUs (Intel Xeon)."]}